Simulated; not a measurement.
{"material": "amorphous SiO₂/largely crystalline HfO₂ with an oxide layer of 75% Sr and 25% Tc", "family": "dipole layers between amorphous silica and largely crystalline hafnia", "design": {"dopant": "Tc", "codopant": "Sr", "share": 75}, "added_cations_1e14_per_cm2": {"Sr": 5.44, "Tc": 1.81}, "method": "Learned potentials made this structure. NEP89 quenched the two films, and PET-MAD relaxed them, and then, with every mass set to 25 u, melted the middle of the stack at 5000 K, held it at 3200 K for 4.5 ps, cooled it to 1400 K in 9 ps and then to 100 K, and relaxed it. r²SCAN at 500 eV (PAW, Γ point, dipole correction) then relaxed it for up to 12 steps, towards 0.12 eV/Å. Atoms tagged 0 stayed where the potentials put them, and those tagged 2 moved as one body. The undoped stacks' and crystalline oxides' values were calculated beforehand in the DFT code, with the same PAW files. A threshold shift is the vacuum step of a blank, which is the same stack with a layer of HfO₂, less this stack's. In trials with Tc alone, no chain of bonds joined the silica to the hafnia in 8 of 11 cells. The shift of such a cell is that of two separate faces with the oxide between them, and not of a bonded gate stack.", "check_against_measurements": "This method missed its check: for six elements, differences between mean shifts were 0.32 V off, where 0.25 was allowed and predicting no change gives 0.44. That supports a large change's direction, and not its size. The other quantities are unchecked. Measured with Sr alone, in other stacks: the most negative of five caps of unknown dose (Kirsch et al., Applied Physics Letters, 2008), whose shifts were 0.25 to 0.6 V in size (Sivasubramani et al., VLSI Symposium 2007). No measured shift was compared for Tc.", "limits": "There is no silicon channel, gate metal or fixed charge, and the layer was put at the interface by hand. The potentials have no explicit long-range electrostatics. PET-MAD's energies favour large dipoles more than r²SCAN's do, so it probably exaggerates differences between layers. The slab's free faces can set its gap. The melt's height is fixed by an assumed volume for each oxide, which the added thickness mostly repeats.", "note": "This is one small glass. Its step scatters from glass to glass by 0.6 to 1.2 V, depending on the layer, so only the mean of many is a prediction. A state's shares are as the DFT code divides it among the atoms, and another division would give other shares.", "zero_of_the_shifts": "The blank only adds HfO₂ to HfO₂, which should shift nothing, yet its vacuum step lies 0.26 ± 0.05 V from that of the stack with no layer, for an unknown cause. So the zero of these shifts is unsure by about that much, and those from the blank were mostly more negative than the measured ones.", "threshold_shift_of_all_cells_V": {"mean": -0.883, "standard_error": 0.09, "cells": 110, "mean_from_the_stack_with_no_layer": -0.602}, "r2SCAN": {"vacuum_step_hafnia_less_silica_eV": -1.785, "slab_gap_eV": 1.189, "highest_filled_state_shares": {"O": 0.93, "Si": 0.04, "Hf": 0.0, "Sr": 0.03, "Tc": 0.0}, "lowest_empty_state_shares": {"O": 0.47, "Si": 0.0, "Hf": 0.02, "Sr": 0.0, "Tc": 0.5}, "threshold_shift_V": 0.49, "largest_force_left_eV_per_angstrom": 0.077, "dopants": {"Sr": {"effective_coordination_number": 5.01, "oxygen_bond_angstrom": 2.503, "share_of_its_oxygens_on_Si": 0.5, "share_of_its_oxygens_on_Hf": 0.46}, "Tc": {"effective_coordination_number": 4.0, "oxygen_bond_angstrom": 1.734, "share_of_its_oxygens_on_Si": 0.0, "share_of_its_oxygens_on_Hf": 0.62}}, "Si_O_Si_bridges": 43, "oxygens_on_one_Si": 10, "O_O_bonds": 0}, "structure_from_the_learned_potentials": {"cell_angstrom": [10.5, 10.5, 30.0], "elements": "O O Si O O O O Si O O O Si O O O Si O Si Si O O O O O O O Si O Si Si O O O Si O O Si O Si O Si O O O O Si O O Si O Si O O O O Si O O Si O O Si Si O O Si Si O Si Si O O O O Hf O O O O O O O O O Hf Hf O Hf Hf O O Hf O Hf O O O Hf O Hf Hf O O O O O O Hf Hf O O O Hf Hf O O Hf O Hf O O Hf O O O Hf O O O O Hf Hf O Hf O O O Hf O O O O Hf Hf O O O Sr Sr O Sr O O O O Sr O O Tc O Sr Sr Tc O O", "tags": "100010011000011001001011001001101010111110011001111100111000010011110011221211122212221211122112112121212221221112121211222212211112221121112121111111111111111111111", "positions_angstrom": [[6.428, 9.146, 10.086], [10.329, 9.98, 5.63], [3.38, 1.358, 6.333], [6.757, 5.049, 8.527], [0.691, 9.4, 10.194], [6.169, 8.656, 5.83], [4.841, 9.188, 8.012], [3.752, 9.582, 12.05], [4.471, 6.232, 9.239], [3.032, 5.545, 5.405], [8.821, 7.913, 5.706], [7.364, 7.682, 6.373], [7.902, 3.769, 6.558], [8.951, 6.31, 12.731], [3.117, 2.132, 10.64], [0.332, 0.782, 6.448], [10.494, 8.426, 7.738], [4.155, 2.124, 9.352], [10.331, 9.633, 8.827], [9.469, 2.91, 8.554], [9.054, 4.782, 10.606], [4.723, 3.605, 9.154], [3.59, 5.737, 12.389], [5.281, 0.944, 9.614], [10.488, 4.592, 6.85], [1.016, 7.548, 5.439], [10.052, 3.703, 9.865], [3.54, 8.05, 6.067], [9.413, 3.357, 6.994], [1.125, 2.387, 14.501], [8.115, 0.387, 15.521], [0.295, 0.471, 8.052], [10.368, 2.613, 10.99], [10.304, 8.426, 6.108], [4.847, 8.659, 12.694], [1.853, 0.997, 6.013], [0.69, 9.452, 11.839], [5.832, 5.204, 13.692], [3.46, 2.119, 12.256], [5.915, 4.903, 11.1], [9.862, 1.731, 12.276], [9.912, 2.078, 6.126], [6.963, 6.157, 6.07], [8.243, 7.317, 10.436], [0.877, 4.521, 9.318], [3.625, 4.202, 6.171], [1.872, 6.428, 7.57], [2.208, 9.062, 12.307], [7.733, 8.45, 9.429], [3.82, 9.434, 10.401], [5.44, 5.037, 9.514], [0.366, 0.466, 12.268], [3.558, 1.579, 7.94], [3.666, 2.724, 5.482], [9.41, 5.622, 16.932], [5.094, 9.831, 9.472], [4.012, 0.611, 12.537], [4.324, 0.111, 5.866], [2.386, 6.914, 6.087], [5.187, 4.408, 6.538], [7.48, 7.823, 7.973], [9.518, 7.506, 13.776], [4.714, 9.126, 6.411], [2.556, 3.998, 7.394], [10.155, 8.579, 12.703], [9.373, 6.349, 11.105], [4.896, 4.831, 12.437], [2.305, 2.408, 13.367], [6.7, 4.818, 6.916], [1.29, 4.928, 7.806], [0.347, 6.739, 10.828], [8.786, 9.682, 9.284], [6.453, 5.722, 24.531], [1.203, 8.476, 22.77], [0.852, 5.56, 16.092], [1.194, 5.748, 22.579], [8.264, 8.428, 19.625], [8.386, 8.296, 14.585], [2.748, 6.079, 16.143], [4.707, 8.478, 22.758], [4.705, 0.503, 22.573], [6.453, 0.472, 24.526], [10.17, 9.196, 16.454], [2.95, 5.723, 24.525], [9.955, 9.596, 23.068], [8.201, 1.759, 24.163], [2.984, 4.582, 20.997], [8.202, 7.008, 24.16], [8.257, 3.383, 20.166], [1.557, 8.191, 18.039], [10.451, 7.036, 20.419], [4.703, 1.761, 24.157], [4.701, 3.226, 22.768], [1.603, 10.142, 16.84], [8.586, 0.08, 18.15], [9.952, 8.161, 24.595], [6.559, 5.26, 17.048], [4.626, 9.851, 16.776], [6.45, 8.163, 24.582], [4.825, 5.449, 20.46], [4.702, 7.013, 24.152], [9.69, 1.836, 20.354], [6.45, 2.913, 24.592], [1.35, 5.224, 18.272], [1.198, 3.224, 22.767], [9.95, 5.719, 24.531], [8.209, 8.473, 22.77], [6.303, 8.598, 19.143], [9.948, 4.343, 23.06], [9.949, 2.911, 24.588], [6.507, 9.745, 20.903], [2.438, 2.257, 19.828], [1.103, 1.084, 20.5], [2.949, 4.344, 23.06], [7.131, 1.761, 20.211], [2.956, 8.162, 24.582], [8.436, 6.668, 20.558], [9.956, 0.47, 24.54], [1.237, 5.402, 20.321], [2.615, 7.01, 20.062], [2.95, 2.912, 24.587], [2.956, 9.595, 23.057], [8.208, 0.497, 22.582], [4.704, 5.748, 22.575], [6.156, 6.968, 20.364], [1.201, 1.759, 24.159], [2.957, 0.471, 24.524], [6.384, 4.257, 20.924], [2.582, 9.87, 20.854], [5.612, 9.879, 15.2], [3.099, 6.84, 17.964], [6.453, 4.344, 23.062], [8.199, 3.219, 22.768], [1.2, 7.01, 24.159], [2.951, 8.956, 16.022], [8.18, 5.307, 19.243], [8.2, 5.747, 22.579], [1.223, 8.64, 19.962], [10.136, 9.766, 20.969], [8.131, 3.794, 15.47], [1.198, 0.501, 22.579], [8.294, 1.514, 12.361], [6.459, 9.596, 23.057], [8.33, 0.152, 20.34], [4.638, 3.184, 12.52], [1.128, 1.098, 15.476], [3.254, 0.782, 17.257], [4.727, 1.14, 20.268], [2.853, 3.201, 17.665], [0.143, 6.727, 14.686], [6.945, 9.979, 13.251], [0.948, 10.482, 18.816], [1.234, 3.705, 15.517], [4.204, 5.202, 18.609], [10.257, 2.604, 13.634], [4.386, 7.104, 14.403], [7.305, 8.506, 17.13], [8.231, 3.1, 18.071], [8.512, 9.683, 16.633], [5.682, 10.362, 18.458], [7.769, 4.009, 12.901], [2.644, 6.93, 10.481], [8.057, 4.51, 17.007], [9.951, 4.456, 20.954], [4.732, 7.985, 17.887]]}, "structure_after_r2SCAN": {"cell_angstrom": [10.5, 10.5, 30.0], "elements": "O O Si O O O O Si O O O Si O O O Si O Si Si O O O O O O O Si O Si Si O O O Si O O Si O Si O Si O O O O Si O O Si O Si O O O O Si O O Si O O Si Si O O Si Si O Si Si O O O O Hf O O O O O O O O O Hf Hf O Hf Hf O O Hf O Hf O O O Hf O Hf Hf O O O O O O Hf Hf O O O Hf Hf O O Hf O Hf O O Hf O O O Hf O O O O Hf Hf O Hf O O O Hf O O O O Hf Hf O O O Sr Sr O Sr O O O O Sr O O Tc O Sr Sr Tc O O", "tags": "100010011000011001001011001001101010111110011001111100111000010011110011221211122212221211122112112121212221221112121211222212211112221121112121111111111111111111111", "positions_angstrom": [[6.43, 9.16, 10.086], [10.329, 9.98, 5.63], [3.38, 1.358, 6.333], [6.757, 5.049, 8.527], [0.745, 9.406, 10.148], [6.169, 8.656, 5.83], [4.841, 9.188, 8.012], [3.721, 9.568, 12.048], [4.491, 6.239, 9.25], [3.032, 5.545, 5.405], [8.821, 7.913, 5.706], [7.364, 7.682, 6.373], [7.902, 3.769, 6.558], [8.957, 6.304, 12.667], [3.06, 2.141, 10.556], [0.332, 0.782, 6.448], [10.494, 8.426, 7.738], [4.154, 2.127, 9.332], [10.331, 9.633, 8.827], [9.469, 2.91, 8.554], [9.066, 4.763, 10.572], [4.723, 3.605, 9.154], [3.66, 5.667, 12.309], [5.266, 0.938, 9.633], [10.488, 4.592, 6.85], [1.016, 7.548, 5.439], [10.083, 3.703, 9.838], [3.54, 8.05, 6.067], [9.413, 3.357, 6.994], [1.112, 2.456, 14.344], [8.596, 0.38, 14.978], [0.295, 0.471, 8.052], [10.486, 2.624, 10.935], [10.304, 8.426, 6.108], [4.897, 8.753, 12.702], [1.853, 0.997, 6.013], [0.724, 9.447, 11.78], [5.864, 5.048, 13.646], [3.401, 2.126, 12.157], [5.972, 4.863, 11.064], [9.925, 1.708, 12.159], [9.912, 2.078, 6.126], [6.963, 6.157, 6.07], [8.191, 7.289, 10.419], [0.898, 4.54, 9.319], [3.625, 4.202, 6.171], [1.872, 6.428, 7.57], [2.202, 8.956, 12.281], [7.724, 8.445, 9.422], [3.818, 9.403, 10.402], [5.45, 5.033, 9.504], [0.475, 0.478, 12.213], [3.558, 1.579, 7.94], [3.666, 2.724, 5.482], [9.69, 6.026, 16.822], [5.082, 9.824, 9.471], [3.809, 0.606, 12.509], [4.324, 0.111, 5.866], [2.386, 6.914, 6.087], [5.187, 4.408, 6.538], [7.48, 7.823, 7.973], [9.583, 7.503, 13.638], [4.714, 9.126, 6.411], [2.556, 3.998, 7.394], [10.077, 8.654, 12.576], [9.356, 6.339, 11.042], [4.941, 4.724, 12.371], [2.256, 2.585, 13.198], [6.7, 4.818, 6.916], [1.29, 4.928, 7.806], [0.319, 6.769, 10.763], [8.797, 9.665, 9.318], [6.766, 5.75, 24.098], [1.515, 8.504, 22.338], [1.038, 5.654, 15.866], [1.507, 5.776, 22.146], [8.523, 8.508, 19.097], [8.459, 8.25, 14.512], [2.948, 6.078, 15.815], [5.019, 8.506, 22.326], [5.018, 0.531, 22.141], [6.766, 0.5, 24.094], [10.403, 9.14, 16.134], [3.263, 5.752, 24.092], [10.268, 9.624, 22.635], [8.514, 1.787, 23.731], [3.303, 4.613, 20.578], [8.514, 7.036, 23.728], [8.577, 3.42, 19.755], [1.859, 8.192, 17.608], [10.725, 7.067, 20.028], [5.015, 1.789, 23.725], [5.014, 3.255, 22.336], [1.88, 10.126, 16.447], [8.829, 0.182, 17.666], [10.265, 8.189, 24.163], [6.844, 5.631, 16.859], [4.921, 10.054, 16.34], [6.763, 8.191, 24.15], [5.142, 5.485, 20.038], [5.015, 7.041, 23.72], [9.987, 1.846, 19.893], [6.763, 2.941, 24.159], [1.611, 5.252, 17.93], [1.511, 3.252, 22.335], [10.262, 5.747, 24.098], [8.521, 8.501, 22.338], [6.513, 8.673, 18.702], [10.26, 4.371, 22.628], [10.262, 2.939, 24.156], [6.833, 9.785, 20.491], [2.7, 2.294, 19.391], [1.396, 1.1, 20.064], [3.262, 4.372, 22.628], [7.444, 1.812, 19.753], [3.269, 8.191, 24.149], [8.696, 6.851, 20.179], [10.269, 0.499, 24.107], [1.527, 5.418, 19.949], [2.912, 7.042, 19.669], [3.263, 2.94, 24.155], [3.268, 9.624, 22.624], [8.521, 0.525, 22.15], [5.016, 5.776, 22.142], [6.446, 7.033, 19.953], [1.514, 1.788, 23.727], [3.27, 0.5, 24.092], [6.662, 4.267, 20.496], [2.866, 9.891, 20.43], [5.894, 10.69, 14.9], [3.406, 6.848, 17.617], [6.765, 4.372, 22.63], [8.512, 3.248, 22.335], [1.512, 7.038, 23.727], [3.296, 9.079, 15.535], [8.481, 5.405, 18.955], [8.513, 5.775, 22.146], [1.511, 8.656, 19.545], [10.413, 9.775, 20.544], [8.488, 4.327, 15.199], [1.511, 0.529, 22.146], [8.362, 1.475, 12.119], [6.772, 9.624, 22.624], [8.624, 0.189, 19.853], [4.666, 3.091, 12.399], [1.225, 1.141, 15.257], [3.464, 0.822, 16.904], [5.028, 1.294, 19.889], [3.108, 3.231, 17.21], [0.307, 6.798, 14.442], [7.061, 10.036, 12.977], [1.214, 10.468, 18.411], [1.24, 3.761, 15.352], [4.498, 5.193, 18.2], [10.203, 2.593, 13.536], [4.537, 7.014, 14.218], [7.346, 8.767, 16.687], [8.508, 3.329, 17.661], [8.768, 9.723, 16.183], [5.844, 10.443, 18.132], [7.823, 3.935, 12.795], [2.633, 6.886, 10.448], [8.348, 4.89, 16.798], [10.317, 4.406, 20.535], [4.971, 8.036, 17.463]]}, "run_times": ["melt and quench of 2 cells with the learned potential PET-MAD, 64 runs (165 atoms): 2,570 to 5,866 s each on 4 vCPUs (AMD EPYC, Intel Xeon).", "r²SCAN relaxation, 127 runs (165 atoms): 171 to 1,228 s each on 16 vCPUs (AMD EPYC, Intel Xeon).", "HSE06 single point, 4 runs (165 atoms): 699 to 2,235 s each on 16 vCPUs (AMD EPYC, Intel Xeon)."]}